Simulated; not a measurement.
{"formula": "MnHf(AsO4)2", "space_group": "I-4m2", "property": "orbital make-up of the electronic states", "method": {"name": "r²SCAN+U (U = 1.7 eV on Mn), with Löwdin's projections of the states", "program": "our DFT code", "known_error": "In our tests on eleven compounds of Cr to Ni, VASP's U, which acts on other orbitals than our DFT code's, gave the d states 1 to 9 points more of the valence edge, in one made the lowest empty state another band's, and moved the d states' centre up by up to 0.4 eV and the anion's p down by up to 0.6 in the five where those were compared, while another choice of orbitals often changes a share by 10 to 60% of itself."}, "notes": ["Our DFT code projects the states on free atoms' orbitals, made orthogonal by Löwdin's method, and our own script averages over energy, so counts and shares are approximate.", "A shell's centre is the mean energy of the middle 80% of its filled states, over all its element's atoms, and its marks are the means around their 10% and 90% points. Its count includes its share of the bonds, so a formally empty shell has one too.", "What a shell has below the lowest energy that is counted, as in the 2s bands of N, O and F, is left out, so its count can be short.", "Energies are from the valence-band top, and states are counted down to −12 eV, or −17 for As 4s. A shell may have gaps between its marks, so its centre is a mean and needn't be a level. Weight in a distant band can pull a mark far out, and the centre too.", "The U lowers the filled states of the shell that it acts on and raises the empty ones, so these figures depend on its size.", "The shares of the highest filled and the lowest empty state are means over any states that are degenerate with them. Those within 0.3 eV can differ, since a flatter band nearby can outweigh that state.", "These states are calculated without spin–orbit coupling, which would split Hf 5d.", "The remaining notes are on the crystal's structure and ground state.", "In our tests on oxides of divalent Mn or Ni, the gap in r²SCAN with a U was mostly too narrow, by up to 1.8 eV.", "r²SCAN+U can choose the wrong magnetic order, or give one to a crystal that really has none."], "caution": "Some of these results are doubtful; see the notes after them.", "structure": {"cell": {"a": 6.764, "c": 6.135}, "sites": [["Mn", "2a", 0, 0, 0], ["Hf", "2c", 0, 0.5, 0.25], ["As", "2b", 0, 0, 0.5], ["As", "2d", 0, 0.5, 0.75], ["O", "8i", 0.192, 0, 0.6741], ["O", "8i", 0.3174, 0, 0.0615]], "relaxed_in": "r²SCAN+U (U = 1.7 eV on Mn)", "starting_structure": "a calculated one from the Alexandria database"}, "values": {"filled_shells": {"Mn 3d": {"electrons_per_atom": 5.1, "centre_eV": -1.7, "lower_mark_eV": -4.4, "upper_mark_eV": -0.3}, "Hf 5d": {"electrons_per_atom": 1.6, "centre_eV": -4.81, "lower_mark_eV": -7.8, "upper_mark_eV": -2.5}, "As 4s": {"electrons_per_atom": 0.5, "centre_eV": -9.69, "lower_mark_eV": -10.3, "upper_mark_eV": -7.8}, "As 4p": {"electrons_per_atom": 1.2, "centre_eV": -6.04, "lower_mark_eV": -7.1, "upper_mark_eV": -3.7}, "O 2p": {"electrons_per_atom": 5.0, "centre_eV": -3.73, "lower_mark_eV": -7.2, "upper_mark_eV": -1.7}}, "shares_within_0.3_eV_of_the_valence_band_top_percent": {"Mn 3d": 61, "O 2p": 31, "As 4p": 1, "As 4s": 1, "the rest": 5}, "shares_within_0.3_eV_of_the_conduction_band_bottom_percent": {"As 4s": 31, "O 2p": 20, "Hf 5d": 6, "Mn 3d": 1, "the rest": 42}, "shares_of_the_highest_filled_state_percent": {"Mn 3d": 60, "O 2p": 33, "As 4p": 1, "the rest": 5}, "shares_of_the_lowest_empty_state_percent": {"As 4s": 31, "O 2p": 17, "Hf 5d": 6, "Mn 3d": 1, "the rest": 46}}, "ground_state": {"method": "r²SCAN+U", "program": "our DFT code", "energy_above_hull_meV_per_atom": 6, "magnetic_order": "antiferromagnetic"}, "notes_on_the_results": {"notes": ["The rest of the states lies in shells that aren't named, such as most elements' outer s, or in no orbital, as between the atoms. At the conduction-band bottom it is so large that the named shells are a poor description. Most metals' empty p shells aren't projected on, so their neighbours' counts and shares take in part of that weight."]}, "run_times": {"this_property": ["Our DFT code, r²SCAN+U single point with density of states (24 atoms, 75 k-points, 726-point k-mesh for the density of states, spin-polarised): 2.5 min on 16 vCPUs (AMD EPYC)."]}}